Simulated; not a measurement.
{"formula": "NdTeO3Br", "space_group": "P4/nmm", "property": "shifts of the vibrations at Γ with pressure", "method": {"name": "harmonic modes at Γ, from force constants by displacements in r²SCAN+rVV10, in cells with 2% less and more volume, with the shape and atoms relaxed", "program": "Our DFT code, with our own scripts for the modes and their slopes", "known_error": "In our tests on 14 insulators without moments, half of 62 measured slopes, all under 10 cm⁻¹ per GPa, were met within 0.4, and nine in ten within 1.1."}, "notes": ["A Grüneisen parameter is −d ln ν/d ln V, and a slope is that times the frequency over the bulk modulus, both at zero pressure and 0 K.", "A line whose frequency is imaginary or zero is given no shift.", "Under 50 cm⁻¹ neither a Grüneisen parameter nor a slope counts as a value, since a small error in the forces can change them much.", "In our tests, two codes' Grüneisen parameters differed by up to 0.15 for lines above 170 cm⁻¹, and mostly by up to 0.4 for those from 90 to 150, and none under 90 was compared. For a line near 90 cm⁻¹ that pressure softens fast, they were −5.9 and −4.4.", "Polar modes are taken at their transverse frequencies.", "A negative frequency is an imaginary one.", "Our tests of these vibrations against measurement had no crystal with a partly filled 4f shell in the core.", "The values leave out spin–orbit coupling.", "The remaining notes are on the crystal's structure and ground state.", "Nd is calculated as trivalent, with its 4f electrons held in the core, so their moment and levels are left out. Its PAW file is pslibrary's, regenerated with an added f projector that was set by agreement with VASP.", "The ground state's values with spin–orbit coupling are our DFT code's without it, plus the changes that VASP finds in r²SCAN, since our DFT code can't add it with our PAW files that hold 4f electrons in the core."], "caution": "Some of these results are doubtful; see the notes after them.", "structure": {"origin_choice": 2, "cell": {"a": 3.881, "c": 26.481}, "sites": [["Nd", "2c", 0.25, 0.25, 0.0471], ["Nd", "2c", 0.25, 0.25, 0.709], ["Te", "2c", 0.25, 0.25, 0.2056], ["Te", "2c", 0.25, 0.25, 0.3867], ["Br", "2c", 0.25, 0.25, 0.5488], ["Br", "2c", 0.25, 0.25, 0.8916], ["O", "2a", 0.75, 0.25, 0], ["O", "2c", 0.25, 0.25, 0.2803], ["O", "4f", 0.75, 0.25, 0.2239], ["O", "4f", 0.75, 0.25, 0.3518]], "relaxed_in": "r²SCAN+rVV10", "starting_structure": "a calculated one from the Materials Project"}, "values": {"highest_mode_slope_cm-1_per_GPa": null, "highest_mode_gruneisen_parameter": null, "least_gruneisen_parameter_of_modes_from_50_cm-1": null, "modes": [{"frequency_cm-1": -147, "symmetry": "Eu", "allowed_in": "infrared", "gruneisen_parameter": null, "slope_cm-1_per_GPa": null, "kinetic_energy_and_motion": "Te 62%, Br 22%, O 16%; stretches Te–O"}, {"frequency_cm-1": -140, "symmetry": "Eg", "allowed_in": "Raman", "gruneisen_parameter": null, "slope_cm-1_per_GPa": null, "kinetic_energy_and_motion": "Te 67%, Br 17%, O 16%; stretches Te–O"}, {"frequency_cm-1": 23, "symmetry": "Eg", "allowed_in": "Raman", "gruneisen_parameter": null, "slope_cm-1_per_GPa": null, "kinetic_energy_and_motion": "Te 42%, Nd 30%, O 16%"}, {"frequency_cm-1": 27, "symmetry": "A1g", "allowed_in": "Raman", "gruneisen_parameter": null, "slope_cm-1_per_GPa": null, "kinetic_energy_and_motion": "Te 47%, Nd 28%"}, {"frequency_cm-1": 28, "symmetry": "Eu", "allowed_in": "infrared", "gruneisen_parameter": null, "slope_cm-1_per_GPa": null, "kinetic_energy_and_motion": "Nd 58%, Br 25%"}, {"frequency_cm-1": 32, "symmetry": "A2u", "allowed_in": "infrared", "gruneisen_parameter": null, "slope_cm-1_per_GPa": null, "kinetic_energy_and_motion": "Nd 56%, Br 23%"}, {"frequency_cm-1": 66, "symmetry": "Eu", "allowed_in": "infrared", "gruneisen_parameter": null, "slope_cm-1_per_GPa": null, "kinetic_energy_and_motion": "Te 44%, Br 36%, O 17%"}, {"frequency_cm-1": 70, "symmetry": "Eg", "allowed_in": "Raman", "gruneisen_parameter": null, "slope_cm-1_per_GPa": null, "kinetic_energy_and_motion": "Te 33%, Br 33%, Nd 18%"}, {"frequency_cm-1": 80, "symmetry": "Eu", "allowed_in": "infrared", "gruneisen_parameter": null, "slope_cm-1_per_GPa": null, "kinetic_energy_and_motion": "Nd 67%, Br 15%"}, {"frequency_cm-1": 83, "symmetry": "Eg", "allowed_in": "Raman", "gruneisen_parameter": null, "slope_cm-1_per_GPa": null, "kinetic_energy_and_motion": "Nd 46%, Br 42%"}, {"frequency_cm-1": 89, "symmetry": "Eg", "allowed_in": "Raman", "gruneisen_parameter": null, "slope_cm-1_per_GPa": null, "kinetic_energy_and_motion": "Br 75%"}, {"frequency_cm-1": 97, "symmetry": "A2u", "allowed_in": "infrared", "gruneisen_parameter": null, "slope_cm-1_per_GPa": null, "kinetic_energy_and_motion": "Br 46%, Te 37%"}, {"frequency_cm-1": 103, "symmetry": "A1g", "allowed_in": "Raman", "gruneisen_parameter": null, "slope_cm-1_per_GPa": null, "kinetic_energy_and_motion": "Br 46%, Te 42%"}, {"frequency_cm-1": 108, "symmetry": "Eu", "allowed_in": "infrared", "gruneisen_parameter": null, "slope_cm-1_per_GPa": null, "kinetic_energy_and_motion": "Br 74%, Nd 23%"}, {"frequency_cm-1": 121, "symmetry": "A1g", "allowed_in": "Raman", "gruneisen_parameter": null, "slope_cm-1_per_GPa": null, "kinetic_energy_and_motion": "Br 89%"}, {"frequency_cm-1": 130, "symmetry": "A2u", "allowed_in": "infrared", "gruneisen_parameter": null, "slope_cm-1_per_GPa": null, "kinetic_energy_and_motion": "Br 59%, Te 21%, Nd 17%"}, {"frequency_cm-1": 134, "symmetry": "Eg", "allowed_in": "Raman", "gruneisen_parameter": null, "slope_cm-1_per_GPa": null, "kinetic_energy_and_motion": "Nd 86%"}, {"frequency_cm-1": 152, "symmetry": "A2u", "allowed_in": "infrared", "gruneisen_parameter": null, "slope_cm-1_per_GPa": null, "kinetic_energy_and_motion": "Br 50%, Te 36%"}, {"frequency_cm-1": 156, "symmetry": "A1g", "allowed_in": "Raman", "gruneisen_parameter": null, "slope_cm-1_per_GPa": null, "kinetic_energy_and_motion": "Te 48%, Br 48%"}, {"frequency_cm-1": 198, "symmetry": "A2u", "allowed_in": "infrared", "gruneisen_parameter": null, "slope_cm-1_per_GPa": null, "kinetic_energy_and_motion": "Nd 60%, Te 38%"}, {"frequency_cm-1": 198, "symmetry": "A1g", "allowed_in": "Raman", "gruneisen_parameter": null, "slope_cm-1_per_GPa": null, "kinetic_energy_and_motion": "Nd 60%, Te 38%"}, {"frequency_cm-1": 199, "symmetry": "Eu", "allowed_in": "infrared", "gruneisen_parameter": null, "slope_cm-1_per_GPa": null, "kinetic_energy_and_motion": "O 70%, Te 23%; stretches Te–O"}, {"frequency_cm-1": 199, "symmetry": "Eg", "allowed_in": "Raman", "gruneisen_parameter": null, "slope_cm-1_per_GPa": null, "kinetic_energy_and_motion": "O 70%, Te 23%; stretches Te–O"}, {"frequency_cm-1": 213, "symmetry": "A1g", "allowed_in": "Raman", "gruneisen_parameter": null, "slope_cm-1_per_GPa": null, "kinetic_energy_and_motion": "Nd 93%"}, {"frequency_cm-1": 248, "symmetry": "Eu", "allowed_in": "infrared", "gruneisen_parameter": null, "slope_cm-1_per_GPa": null, "kinetic_energy_and_motion": "O 96%"}, {"frequency_cm-1": 248, "symmetry": "Eg", "allowed_in": "Raman", "gruneisen_parameter": null, "slope_cm-1_per_GPa": null, "kinetic_energy_and_motion": "O 96%"}, {"frequency_cm-1": 277, "symmetry": "Eu", "allowed_in": "infrared", "gruneisen_parameter": null, "slope_cm-1_per_GPa": null, "kinetic_energy_and_motion": "O 85%"}, {"frequency_cm-1": 277, "symmetry": "Eg", "allowed_in": "Raman", "gruneisen_parameter": null, "slope_cm-1_per_GPa": null, "kinetic_energy_and_motion": "O 86%"}, {"frequency_cm-1": 335, "symmetry": "B2u", "allowed_in": "neither Raman nor infrared", "gruneisen_parameter": null, "slope_cm-1_per_GPa": null, "kinetic_energy_and_motion": "O 100%"}, {"frequency_cm-1": 335, "symmetry": "B1g", "allowed_in": "Raman", "gruneisen_parameter": null, "slope_cm-1_per_GPa": null, "kinetic_energy_and_motion": "O 100%"}, {"frequency_cm-1": 375, "symmetry": "B1g", "allowed_in": "Raman", "gruneisen_parameter": null, "slope_cm-1_per_GPa": null, "kinetic_energy_and_motion": "O 100%"}, {"frequency_cm-1": 378, "symmetry": "Eu", "allowed_in": "infrared", "gruneisen_parameter": null, "slope_cm-1_per_GPa": null, "kinetic_energy_and_motion": "O 91%"}, {"frequency_cm-1": 400, "symmetry": "B2u", "allowed_in": "neither Raman nor infrared", "gruneisen_parameter": null, "slope_cm-1_per_GPa": null, "kinetic_energy_and_motion": "O 100%"}, {"frequency_cm-1": 400, "symmetry": "B1g", "allowed_in": "Raman", "gruneisen_parameter": null, "slope_cm-1_per_GPa": null, "kinetic_energy_and_motion": "O 100%"}, {"frequency_cm-1": 415, "symmetry": "A2u", "allowed_in": "infrared", "gruneisen_parameter": null, "slope_cm-1_per_GPa": null, "kinetic_energy_and_motion": "O 84%"}, {"frequency_cm-1": 418, "symmetry": "Eg", "allowed_in": "Raman", "gruneisen_parameter": null, "slope_cm-1_per_GPa": null, "kinetic_energy_and_motion": "O 99%"}, {"frequency_cm-1": 418, "symmetry": "Eu", "allowed_in": "infrared", "gruneisen_parameter": null, "slope_cm-1_per_GPa": null, "kinetic_energy_and_motion": "O 99%"}, {"frequency_cm-1": 455, "symmetry": "A1g", "allowed_in": "Raman", "gruneisen_parameter": null, "slope_cm-1_per_GPa": null, "kinetic_energy_and_motion": "O 89%"}, {"frequency_cm-1": 483, "symmetry": "A2u", "allowed_in": "infrared", "gruneisen_parameter": null, "slope_cm-1_per_GPa": null, "kinetic_energy_and_motion": "O 92%"}, {"frequency_cm-1": 496, "symmetry": "A1g", "allowed_in": "Raman", "gruneisen_parameter": null, "slope_cm-1_per_GPa": null, "kinetic_energy_and_motion": "O 90%"}, {"frequency_cm-1": 534, "symmetry": "Eg", "allowed_in": "Raman", "gruneisen_parameter": null, "slope_cm-1_per_GPa": null, "kinetic_energy_and_motion": "O 99%"}, {"frequency_cm-1": 567, "symmetry": "A2u", "allowed_in": "infrared", "gruneisen_parameter": null, "slope_cm-1_per_GPa": null, "kinetic_energy_and_motion": "O 92%"}, {"frequency_cm-1": 619, "symmetry": "A2u", "allowed_in": "infrared", "gruneisen_parameter": null, "slope_cm-1_per_GPa": null, "kinetic_energy_and_motion": "O 94%; stretches Te–O"}, {"frequency_cm-1": 630, "symmetry": "A1g", "allowed_in": "Raman", "gruneisen_parameter": null, "slope_cm-1_per_GPa": null, "kinetic_energy_and_motion": "O 94%; stretches Te–O"}, {"frequency_cm-1": 641, "symmetry": "Eu", "allowed_in": "infrared", "gruneisen_parameter": null, "slope_cm-1_per_GPa": null, "kinetic_energy_and_motion": "O 99%; stretches Te–O"}, {"frequency_cm-1": 641, "symmetry": "Eg", "allowed_in": "Raman", "gruneisen_parameter": null, "slope_cm-1_per_GPa": null, "kinetic_energy_and_motion": "O 99%; stretches Te–O"}], "bulk_modulus_GPa": 42, "percent_change_of_axes_for_1_percent_of_volume": {"a": 0.09, "c": 0.82}}, "ground_state": {"method": "r²SCAN+rVV10", "program": "our DFT code", "energy_above_hull_meV_per_atom": 102, "magnetic_order_without_4f_moments": "none"}, "notes_on_the_results": {"notes": ["An imaginary frequency means that in r²SCAN+rVV10 the crystal would distort along that vibration. Moving the atoms along the vibration at 147i cm⁻¹ would lower the space group to Aem2 or Pmn2_1, or further, depending on how its components are combined.", "No shift counts as a value, since the structure is unstable as calculated.", "Its harmonic spectrum, by frozen waves, has a mode of 147i cm⁻¹ at Γ, so the crystal may distort at 0 K, and all of this is for the undistorted structure.", "The remaining notes are on the crystal's structure and ground state.", "Another structure of this formula, one built by analogy with a form of HoTeClO₃, in space group Pnma, lies 85 meV per atom below the crystal.", "At its size, the gap in r²SCAN+rVV10 is typically 20 to 40% too narrow, by our tests, and can be under half the real one."]}, "run_times": {"this_property": ["Our DFT code, r²SCAN+rVV10 relaxation in a fixed cell, 5 runs (24 atoms, 98 k-points): from 21 s (5 steps) to 42 s (8 steps) on 16 vCPUs, summing to 2.6 min.", "Our DFT code, r²SCAN+rVV10 finite-difference Γ-point phonons with their ground state, 3 runs (24 atoms, 64 k-points): 8.2 to 15 min each on 16 vCPUs, summing to 37 min.", "Together these used 11 vCPU-hours."]}}